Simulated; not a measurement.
{"formula": "Co2Al9", "space_group": "P2_1/c", "property": "surface energy and work function", "of": {"face": "(1 1 1)", "termination": "Al, with Al at 0.10 Å and 2 Al at 0.23 Å beneath it as cut"}, "method": {"name": "r²SCAN on a slab", "program": "dft", "known_error": "In our r²SCAN tests, work functions were 0.2 eV too low on average and up to 0.7 (37 faces of 16 crystals), and five elements' mean surface energies within 21% of measurement; compounds' are untested."}, "notes": ["The slab has no spin, so any moment that Co would take up at the face is left out.", "The surface stress is rough: in our test on one face of a metal, it went from 0.8 to 1.9 N/m with the mesh and the thickness.", "The cut breaks 30.4 Al–Al (2.67 to 3.05 Å) and 11.7 Co–Al (2.41 to 2.50 Å) bonds per nm², for the two new faces together.", "The slab is bare and stoichiometric. A learned potential (PET-OMat) chose its cut and starting positions, from which r²SCAN relaxed it. A reconstruction may have been missed, and no other thickness was tried."], "structure": {"cell": {"a": 6.144, "b": 6.234, "c": 8.472, "beta": 95.1}, "sites": [["Co", "4e", 0.2636, 0.1178, 0.8335], ["Al", "2a", 0, 0, 0], ["Al", "4e", 0.0874, 0.7101, 0.2297], ["Al", "4e", 0.2159, 0.1142, 0.5435], ["Al", "4e", 0.3905, 0.6916, 0.4972], ["Al", "4e", 0.4068, 0.0362, 0.2671]], "relaxed_in": "r²SCAN", "starting_structure": "a calculated one from the Materials Project", "slab": {"atoms": 66, "thickness_A": 11.3, "surface_cell": {"a": 8.75, "b": 10.52, "gamma": 111.8}}}, "values": {"surface_energy_J_per_m2": 1.39, "work_function_eV": 4.09, "tensile_surface_stress_averaged_over_directions_N_per_m": 1.2, "outer_atoms_move_out_from_slab_middle_A": {"Al": -0.12}}, "ground_state": {"method": "r²SCAN", "program": "dft", "energy_above_hull_meV_per_atom": 0, "magnetic_order": "none"}, "run_times": {"this_property": ["The learned potential PET-OMat, first guess at the structure, which DFT may not use (22 atoms): 15 s on 4 vCPUs (AMD EPYC).", "The learned potential PET-OMat, screening and relaxations of candidate slabs, 4 runs: from 88 s (at most 200 atoms, 1 face) to 5.3 min (at most 112 atoms, 12 faces) on 16 vCPUs, summing to 10 min.", "r²SCAN relaxation in a fixed cell, 3 runs (cell with vacuum): from 5.2 min (66 atoms, 20 k-points, 6 steps) to 6.7 min (44 atoms, 36 k-points, 6 steps) on 16 vCPUs (AMD EPYC), summing to 17 min.", "r²SCAN single point, 6 runs: from 34 s (22 atoms, 648 k-points) to 3.0 min (44 atoms, 81 k-points, cell with vacuum) on 16 vCPUs, summing to 9.5 min.", "Together these used 9.9 vCPU-hours.", "These runs were for 3 cuts of its faces together."]}}